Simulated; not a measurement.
{"formula": "Lu2MgGe2", "space_group": "P4/mbm", "property": "optical response and colour of a metal", "method": {"name": "r²SCAN", "program": "dft", "known_error": "In our tests on 21 metals, its reflectance near 633 nm missed the measured one by 4 percentage points in the median, but by 19 to 28 in copper, TiN and AuAl₂, and in an earlier test by 38 in VN."}, "notes": ["The spectrum is that of independent particles, without local fields or spin–orbit coupling. The free electrons' damping isn't calculated, but taken as 0.1 eV. The transitions between bands are smeared by 0.1 eV, and their lifetimes, which would smooth peaks and dips, are left out.", "A reflectance is a flat surface's at normal incidence, and the colour is that of its mirror reflection in daylight. They and ε are means over polarisations. The film is free-standing and has that mean ε, and the sunlight is AM1.5G. The sphere is far smaller than the wavelength, and a value for a range is a mean over photon energy.", "The lowest plasmon is taken as the first energy at which ε₁ rises through zero with an ε₂ under 2, or under 5 if that zero is sharp. The strongest peak of energy loss can lie far higher. Over 8 eV ε₁ often grazes zero, so the plasmon can be many eV wide, and another zero could have counted. Its energy hasn't been tested against measurement."], "values": {"unscreened_plasma_energy_of_free_electrons_eV": 2.95, "least_unscreened_plasma_energy_over_polarisations_eV": 2.6, "polarisation_of_plasmon_and_onset": "along c", "lowest_plasmon_eV": 15.44, "interband_onset_eV": null, "reflectance_percent": {"450 nm": 49, "550 nm": 50, "633 nm": 48, "650 nm": 48}, "permittivity_at_633_nm": {"ε1": 12, "ε2": 20}, "interband_ε2": {"0.5 eV": 17, "0.75 eV": 22, "1 eV": 20, "1.25 eV": 15, "1.5 eV": 16, "2 eV": 20, "3 eV": 15, "5 eV": 9.1}, "colour_CIELAB": {"L*": 76, "a*": -1, "b*": 1, "C*": 2}, "sunlight_absorbed_by_an_opaque_piece_percent": 52, "daylight_through_a_10_nm_film_percent": 21, "width_of_hyperbolic_range_eV": 0.0, "absorption_of_a_small_sphere_in_water_um2_per_um3": {"400 to 700 nm": 11, "700 to 1350 nm": 5.2}, "mean_interband_ε2_from_800_to_2500_nm": 18}, "structure": {"cell": {"a": 7.101, "c": 4.137}, "sites": [["Lu", "4g", 0.1773, 0.6773, 0], ["Mg", "2b", 0, 0, 0.5], ["Ge", "4h", 0.3753, 0.8753, 0.5]], "relaxed_in": "r²SCAN", "starting_structure": "a calculated one from the Materials Project"}, "ground_state": {"method": "r²SCAN", "program": "dft", "energy_above_hull_meV_per_atom": 0, "magnetic_order": "none"}, "notes_on_the_results": {"notes": ["The free electrons' plasma energy is 2.95 eV (2.6 across c and 3.6 along c). The plasmon is given for light polarised along c, where the crystal conducts best. That polarisation's ε₁ first rises through zero at 1.00 eV, but with an ε₂ of 13 that is too damped to count as a plasmon. The lowest zero that is sharp, or has little loss, is the plasmon at 15.44 eV.", "Up to 8 eV, the mean ε₂ of the transitions between bands has local peaks of 23 at 0.8 eV and 22 at 2.2 eV. For light polarised along c, the ε₂ of the transitions between bands is already over 1 at 0.3 eV, the lowest energy that is looked at, so no onset is given. A clear window, in which it stays under 1 just above the plasmon, is looked for only where the plasmon lies under 5 eV.", "At 633 nm, depending on the polarisation, it reflects 52% across c and 42% along c, a contrast of 10 points.", "The absorption of a small sphere of it in water has no strong, clear peak between 0.5 and 5 eV, but rises to 60 μm² per μm³ by 5 eV. The sphere's plasmon needs ε₁ near −3.5 and a small ε₂.", "From 2.77 eV to 4.10 eV, ε₁ is negative for one polarisation and positive for another, and that is the widest of several such stretches. But to count as hyperbolic it has to be larger in size than ε₂ in both, and no such range is 0.05 eV wide. Within that stretch it comes nearest at 3.95 eV, where ε is −3.0 + 12i across c and 4.6 + 19i along c."]}, "run_times": {"this_property": ["r²SCAN single point with independent-particle optics (10 atoms, 300 k-points, 80 empty bands): 28 min on 4 vCPUs (AMD EPYC)."]}}